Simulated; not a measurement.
{"formula": "AgInSe2", "space_group": "I-42d", "property": "point defect", "of": {"defect": "Sn on In's site"}, "method": {"name": "DD-RSH-CAM supercell at one k-point, with the atoms held where r²SCAN+rVV10 left them after a search in PBEsol, and corrected for its size", "program": "VASP 6.6.1, with our DFT code for the band gap and the permittivities, and pydefect 0.10.1 for the correction", "known_error": "Seventeen donors' levels were 0.19 eV from measured ones on average, but the six deeper than 0.1 eV were 0.4 off and the worst 1.7."}, "notes": ["Those differ slightly, which adds to the error of any difference between the runs, and can by itself fail a check.", "Charges from +1 to −1 were calculated, in a supercell of 48 atoms whose images lie 11.3 Å apart. There, at one mean-value k-point, away from Γ, VASP relaxed eight defect structures with PBEsol, and then, with r²SCAN+rVV10, the best at each charge that the defect held. A relaxation stops, often at its first step in the second functional, once it is predicted to gain under 4 meV more in the first or 8 meV in the second, and that gain is counted. One that runs out of steps may have up to 50 meV left. The size correction (after Kumagai and Oba) uses a static permittivity of 10.5 to 11.1 by axis, from our DFT code's perturbation theory with r²SCAN. That functional gives this crystal a direct gap of only 0.41 eV, so the permittivity is a rough one, from a coarse k-mesh that avoids the points of high symmetry.", "A DX centre isn't ruled out, since the search has missed that deep state of charge −1 in other such donors. Only the nearest neighbours are listed, so longer bonds may be left out.", "A shallow level's depth isn't the hybrid's own, since the model takes its mass and permittivity from the study in r²SCAN.", "The remaining notes are on the crystal's structure and ground state.", "r²SCAN+rVV10 puts Cu's and Ag's filled d levels too high, so such a compound's gap is typically 0.6 to 1.1 eV too narrow, and can close."], "structure": {"cell": {"a": 6.117, "c": 11.803}, "sites": [["Ag", "4a", 0, 0, 0], ["In", "4b", 0, 0, 0.5], ["Se", "8d", 0.2555, 0.25, 0.125]], "relaxed_in": "r²SCAN+rVV10", "starting_structure": "a measured one from the Crystallography Open Database"}, "values": {"host_band_gap_eV": 1.3, "stable_charges": [1, 0], "further_charges_may_be_stable": true, "transition_levels": [{"charges": "+1/0", "above_valence_band_eV": 1.29, "below_conduction_band_eV": 0.01, "kind": "shallow donor"}]}, "ground_state": {"method": "r²SCAN+rVV10", "program": "our DFT code", "energy_above_hull_meV_per_atom": 0, "magnetic_order": "none"}, "notes_on_the_results": {"notes": ["VASP then ran DD-RSH-CAM on three of the defect's structures and on the perfect cell, with the atoms held. Those are the states that were stable in r²SCAN or might become so, and the hybrid hasn't tested any other charge. The valence-band top is the perfect cell's highest level, moved by r²SCAN's step from its k-point to the true top, and the gap of 1.3 eV is DD-RSH-CAM's by our DFT code. DD-RSH-CAM's share of exact exchange falls from 100% at short range to 12% at long range, which is the inverse of the crystal's electronic permittivity, and is half way between at 0.4 Å.", "As the Fermi level rises through the gap, the defect's charge goes from +1 to 0. (+1/0) is shallow: no deeper state of its electron was found, and a hydrogen-like model with a calculated band mass of 0.09 free-electron masses binds it by roughly 0.011 eV. No negative state was found to be stable in the gap (though the crossing (+1/−1) lies only 0.30 eV inside the conduction band).", "Counting from the valence-band top, the study from r²SCAN+rVV10's energies, in HSE06's gap of 0.9 eV, has (+1/0) shallow, about 0.011 eV from the conduction-band bottom by a hydrogen-like model.", "At a charge of +1, it has 4 Se at 2.57 Å, where In had 4 Se at 2.60 Å."]}, "run_times": {"this_property": ["Our DFT code, r²SCAN DFPT permittivity and Born charges with their ground state (8 atoms, 200 k-points, further k-points of its own for the field's response): 52 s on 16 vCPUs (AMD EPYC).", "Our DFT code, RPA@r²SCAN dielectric matrix at one q-point with its ground state (8 atoms, 4 k-points, 921 empty bands, 150 eV screening cutoff): 22 s on 16 vCPUs (AMD EPYC).", "Our DFT code, DD-RSH-CAM single point (8 atoms, 75 k-points): 71 s on 16 vCPUs (AMD EPYC).", "Our DFT code, r²SCAN single point, 2 runs (8 atoms): 8 s (75 k-points) and 14 s (200 k-points) on 4 vCPUs.", "Our DFT code, r²SCAN single point with band energies, 3 runs (8 atoms, 5×5×5 k-mesh): from 10 s (bands at 3 k-points) to 20 s (bands at 70 k-points) on 4 vCPUs (AMD EPYC), summing to 40 s.", "Our DFT code, HSE06 single point, 2 runs (8 atoms, 75 k-points): 35 to 37 s each on 16 vCPUs (AMD EPYC).", "Our DFT code, r²SCAN DFPT permittivity and Born charges with their ground state (8 atoms, 75 k-points): 2.3 min on 16 vCPUs (AMD EPYC).", "Our DFT code, r²SCAN DFPT Γ-point phonons with their ground state (8 atoms, 75 k-points): 11 min on 16 vCPUs (AMD EPYC).", "pydefect, finite-size charge corrections, 14 runs: 2 to 3 s each on 4 vCPUs (AMD EPYC), summing to 33 s.", "Its runs, timed or not, include those on the perfect crystal, and the semilocal search for the defect's structures."]}}